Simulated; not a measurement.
{"material": "amorphous La₄₀Si₃₄B₂₆ oxynitride with 39% N", "family": "silicate glasses and oxynitrides", "design": {"base": "B", "second": "Si", "second_percent": 34, "third": "La", "third_percent": 40, "fourth": null, "fourth_percent": 0, "nitrogen": 39}, "nominal_atomic_percent": {"B": 10.84, "La": 16.68, "N": 22.73, "O": 35.56, "Si": 14.18}, "method": "One cell of this glass, which learned potentials quenched from the melt and DFT then relaxed. One cell's values scatter about the glass's. Springs kept the hot anions from pairing. So fast a quench leaves more disorder than a real glass has, and the composition may really crystallise or unmix. VASP then calculated the cells in r²SCAN+rVV10 at one k-point, without spin. A cell counts as relaxed if no force is over 0.15 eV/Å. A learned potential proposes how the ions follow a strain or a field, and directions in which it slides are pinned. That can leave one cell's modulus a fifth too high. The moduli are Voigt's averages, an upper bound. Neighbours are counted within 1.32 times the cation's usual distance to its three nearest anions, and their means are over the cations. The mean bond length averages each kind of bond's median. The formation energy is from the elements' crystals and molecules, whose runs had their own cutoff and k-meshes, with no correction. The electrons' responses are plain r²SCAN's. The spectrum is of independent electrons on a finer mesh, with the empty bands raised by HSE06's shift. Tauc's line is fitted where α is 30,000 to 200,000 per cm, and no gap is given where it ends well below the cells' lowest transitions. The index is at 633 nm, from ε∞ in a finite field, with that spectrum's dispersion.", "check_against_measurements": {"summary": "Against measurements on dense films and bulk glasses of oxides and oxynitrides, this method's mean error, and its root-mean-square error in a change, were: density 1% low and 5% (45 cases); Young's modulus 18% low and 21% (29 cases); index 1% high and 3% (34 cases); dielectric constant κ 3% low and 37% (76 cases); Tauc gap 13% low and 23% (31 cases, and 1 with no value). Over amorphous materials of all sorts, they were 1% high and 2% for 50 bond lengths, and 1% high and 13% for 53 coordination numbers. No formation energy or thermal conductivity was compared.", "properties": {"density": {"bar": "met", "least_change_taken_as_resolved": "12%"}, "Young's modulus": {"bar": "missed, with an error in a change of 21% (23% among films), against a bar of 11% and 64% for predicting no change", "least_change_taken_as_resolved": "26%"}, "refractive index": {"bar": "missed, with an error in a change of 4.1% among films, against a bar of 3.5% and 19% for predicting no change", "least_change_taken_as_resolved": "7%"}, "dielectric constant κ": {"bar": "missed, with an error in a change of 37% (45% among films), against a bar of 15% and 90% for predicting no change", "least_change_taken_as_resolved": "57%"}, "Tauc gap": {"bar": "missed, with an error in a change of 23%, against a bar of 9% and 39% for predicting no change", "least_change_taken_as_resolved": "26%"}, "mean bond length": {"bar": "missed, with an error in a change of 2.7% among films, against a bar of 2% and 22% for predicting no change", "least_change_taken_as_resolved": "4%"}, "mean coordination number": {"bar": "missed, with an error in a change of 13% (15% among films), against a bar of 10% and 69% for predicting no change", "least_change_taken_as_resolved": "17%"}}}, "atoms_in_the_cell": {"B": 11, "La": 16, "N": 23, "O": 36, "Si": 15}, "density_g_per_cm3": 4.46, "youngs_modulus_gpa": 89.98, "mean_coordination": 4.929, "mean_bond_length_angstrom": 2.142, "formation_energy_ev_per_atom": -2.46, "bulk_modulus_gpa": 76.645, "shear_modulus_gpa": 34.493, "failures": [], "structure_from_the_learned_potential": {"cubic_cell_side_angstrom": 11.13, "positions_angstrom": {"B": [[9.265, 1.941, 9.324], [1.717, 8.23, 1.522], [0.17, 9.171, 3.232], [9.545, 10.187, 4.831], [8.497, 8.995, 1.242], [4.936, 4.899, 1.713], [7.58, 9.407, 9.2], [10.866, 0.576, 3.551], [0.055, 1.636, 10.671], [6.089, 0.686, 3.076], [4.931, 6.366, 7.804]], "La": [[1.238, 0.299, 6.608], [7.905, 6.467, 8.592], [3.49, 3.111, 7.366], [10.91, 9.72, 10.704], [5.387, 7.256, 0.13], [10.743, 3.344, 2.105], [0.529, 5.589, 10.501], [9.358, 6.447, 3.634], [7.548, 0.991, 0.248], [2.769, 2.371, 11.096], [9.689, 3.481, 6.72], [6.057, 5.746, 5.041], [4.519, 10.749, 8.984], [6.636, 9.02, 3.781], [3.508, 2.577, 3.545], [8.192, 0.288, 7.248]], "N": [[9.92, 1.627, 3.61], [8.861, 10.188, 0.852], [3.303, 0.352, 2.002], [7.633, 7.354, 4.754], [4.895, 6.065, 9.173], [4.348, 8.069, 4.326], [1.188, 9.477, 2.177], [8.161, 7.747, 1.643], [2.488, 8.197, 6.437], [1.183, 5.614, 6.379], [4.936, 5.974, 2.678], [5.346, 0.374, 4.176], [0.471, 9.503, 8.125], [8.432, 2.418, 8.454], [10.608, 10.307, 3.848], [10.342, 5.085, 8.421], [5.781, 1.365, 6.9], [9.89, 1.178, 10.232], [8.799, 9.24, 8.44], [2.638, 5.966, 4.405], [8.256, 10.77, 4.7], [4.372, 5.006, 0.441], [7.157, 1.666, 2.93]], "O": [[2.009, 3.325, 1.967], [5.243, 3.336, 5.201], [9.712, 7.286, 10.436], [9.854, 5.563, 1.242], [4.504, 9.484, 0.295], [5.987, 10.946, 1.929], [0.328, 2.979, 10.879], [1.086, 0.859, 3.269], [1.145, 7.846, 0.367], [2.498, 10.134, 4.445], [7.033, 10.705, 9.288], [10.21, 7.347, 7.027], [4.409, 10.134, 6.275], [3.894, 5.841, 6.881], [7.812, 4.409, 3.466], [11.072, 4.714, 4.072], [3.34, 1.311, 5.665], [5.61, 3.653, 2.075], [2.517, 4.519, 9.67], [8.198, 3.123, 1.12], [7.517, 5.933, 10.876], [1.24, 7.005, 8.54], [7.893, 2.156, 5.432], [7.125, 4.151, 6.742], [5.965, 6.966, 7.182], [1.01, 0.703, 10.963], [2.763, 7.5, 2.048], [11.062, 7.922, 3.581], [6.856, 8.369, 9.675], [3.022, 9.057, 8.979], [10.495, 1.378, 6.797], [2.699, 1.158, 8.333], [9.942, 9.732, 6.079], [1.963, 3.383, 5.155], [4.625, 3.27, 9.375], [4.849, 0.882, 11.018]], "Si": [[1.851, 8.49, 8.076], [10.132, 8.917, 7.488], [4.54, 10.887, 1.06], [1.351, 4.842, 4.834], [4.155, 4.742, 9.934], [6.475, 2.783, 6.127], [2.621, 6.528, 6.057], [3.474, 9.103, 5.312], [4.796, 0.564, 5.725], [8.351, 1.238, 4.089], [3.637, 6.879, 3.293], [2.129, 10.724, 2.893], [8.808, 6.585, 0.472], [7.224, 3.36, 2.395], [0.123, 6.178, 7.575]]}}, "structure_relaxed_by_dft": {"cubic_cell_side_angstrom": 11.088, "positions_angstrom": {"B": [[9.191, 2.047, 9.269], [1.653, 8.215, 1.513], [0.167, 9.168, 3.259], [9.496, 10.144, 4.866], [8.437, 8.949, 1.187], [4.898, 4.876, 1.675], [7.622, 9.33, 9.212], [10.817, 0.604, 3.586], [0.025, 1.67, 10.617], [6.052, 0.723, 3.086], [4.943, 6.349, 7.758]], "La": [[1.247, 0.271, 6.563], [7.788, 6.13, 8.583], [3.409, 3.11, 7.353], [10.822, 9.719, 10.608], [5.408, 7.228, 0.12], [10.7, 3.308, 2.098], [0.546, 5.55, 10.448], [9.324, 6.433, 3.582], [7.49, 1.032, 0.206], [2.765, 2.36, 11.054], [9.712, 3.474, 6.566], [6.009, 5.744, 4.985], [4.524, 10.717, 8.902], [6.626, 9.006, 3.677], [3.473, 2.582, 3.56], [8.199, 0.297, 7.282]], "N": [[9.873, 1.656, 3.657], [8.775, 10.164, 0.84], [3.278, 0.4, 1.977], [7.584, 7.359, 4.668], [4.956, 6.002, 9.116], [4.345, 8.029, 4.283], [1.154, 9.465, 2.176], [8.11, 7.685, 1.564], [2.498, 8.172, 6.387], [1.173, 5.633, 6.314], [4.924, 5.98, 2.603], [5.319, 0.341, 4.169], [0.536, 9.453, 8.095], [8.343, 2.478, 8.388], [10.58, 10.298, 3.906], [10.345, 4.979, 8.335], [5.755, 1.364, 6.92], [9.82, 1.246, 10.158], [8.918, 9.347, 8.582], [2.647, 5.913, 4.351], [8.213, 10.742, 4.728], [4.307, 4.946, 0.416], [7.12, 1.698, 2.97]], "O": [[1.988, 3.349, 1.974], [5.211, 3.352, 5.25], [9.654, 7.116, 10.324], [9.839, 5.513, 1.255], [4.527, 9.416, 0.373], [5.962, 10.985, 1.907], [0.334, 3.013, 10.821], [1.076, 0.888, 3.264], [1.062, 7.831, 0.361], [2.512, 10.118, 4.413], [6.975, 10.602, 9.285], [10.133, 7.304, 7.056], [4.401, 10.099, 6.269], [3.893, 5.827, 6.848], [7.767, 4.417, 3.473], [10.982, 4.673, 4.088], [3.331, 1.308, 5.652], [5.568, 3.627, 2.078], [2.545, 4.462, 9.543], [8.178, 3.118, 1.132], [7.467, 5.768, 10.878], [1.261, 6.951, 8.497], [7.849, 2.179, 5.465], [7.106, 4.213, 6.745], [5.978, 6.943, 7.131], [0.952, 0.723, 10.965], [2.698, 7.472, 2.024], [11.006, 7.912, 3.6], [6.928, 8.233, 9.599], [3.098, 8.955, 8.943], [10.482, 1.382, 6.776], [2.685, 1.138, 8.334], [9.856, 9.677, 6.121], [1.906, 3.353, 5.161], [4.682, 3.234, 9.292], [4.804, 0.868, 10.937]], "Si": [[1.899, 8.435, 8.041], [10.117, 8.88, 7.526], [4.521, 10.861, 1.056], [1.334, 4.828, 4.802], [4.185, 4.691, 9.864], [6.447, 2.804, 6.193], [2.634, 6.51, 6.0], [3.486, 9.076, 5.274], [4.799, 0.575, 5.722], [8.301, 1.249, 4.126], [3.615, 6.86, 3.234], [2.111, 10.708, 2.869], [8.764, 6.489, 0.449], [7.189, 3.355, 2.403], [0.123, 6.139, 7.538]]}}, "run_times": ["melt and quench on the learned potential PET-MAD-S 1.6 (with VASP's single points, to correct its pressure), 6 runs (96 to 103 atoms): 4,363 to 9,505 s each on 4 vCPUs (AMD EPYC, Intel Xeon).", "r²SCAN+rVV10 relaxation in VASP, 6 runs (96 to 103 atoms): 342 to 4,181 s each on 16 vCPUs (AMD EPYC, Intel Xeon).", "r²SCAN response to a field in VASP, 4 runs (96 to 103 atoms): 1,215 to 2,589 s each on 16 vCPUs (AMD EPYC, Intel Xeon).", "r²SCAN+rVV10 force constants in VASP, 4 runs (96 to 103 atoms): 851 to 1,412 s each on 16 vCPUs (AMD EPYC).", "r²SCAN+rVV10 elastic constants in VASP, 5 runs (96 to 101 atoms): 1,170 to 1,934 s each on 16 vCPUs (AMD EPYC).", "HSE06 levels in VASP, 4 runs (96 to 103 atoms): 173 to 331 s each on 16 vCPUs (AMD EPYC).", "r²SCAN optical spectrum in VASP, 4 runs (96 to 103 atoms): 774 to 1,358 s each on 16 vCPUs (AMD EPYC).", "r²SCAN+rVV10 elastic constants in VASP, with no result: 1,591 s on 16 vCPUs (AMD EPYC).", "a step, with no result: 3,695 s on 16 vCPUs (AMD EPYC)."]}